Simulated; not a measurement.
{"material": "amorphous Si₇₃Ba₁₇Ge₁₀ oxide", "nominal_atomic_percent": {"Ba": 6.01, "Ge": 3.53, "O": 64.66, "Si": 25.8}, "how_its_cells_were_made": "The learned potential PET-MAD-S 1.6 cooled 6 melts of about 100 atoms (starting temperature 3700 to 4300 K) at 82 to 94 K/ps, with its pressure corrected to DFT's, to 45% of their starting temperature, and then to 300 K in a few ps. VASP, in r²SCAN+rVV10 without spin, then relaxed each glass's atoms and volume at 0 K. Springs kept the hot anions from pairing. So fast a quench leaves more disorder than a real glass has, and the composition may really crystallise or unmix.", "cell": "Number 5 of 6. One cell's values scatter about the glass's.", "atoms_in_the_cell": {"Ba": 6, "Ge": 4, "O": 66, "Si": 26}, "structure": {"method": "A learned potential's quench, last relaxed in r²SCAN+rVV10 by our DFT code.", "cubic_cell_side_angstrom": 11.237, "positions_angstrom": {"Ba": [[8.8, 4.48, 3.55], [6.36, 5.18, 0.24], [5.32, 8.16, 3.21], [2.73, 6.04, 8.98], [8.28, 1.58, 0.56], [3.96, 0.46, 0.16]], "Ge": [[11.13, 3.62, 7.94], [1.35, 8.57, 5.94], [5.88, 5.08, 7.19], [3.07, 0.76, 6.15]], "O": [[4.3, 5.95, 7.06], [5.71, 1.55, 3.56], [10.87, 5.42, 7.36], [3.47, 2.47, 2.31], [0.63, 3.01, 6.5], [8.94, 9.44, 0.9], [1.42, 1.37, 0.03], [9.43, 3.24, 8.05], [1.83, 8.54, 10.44], [5.95, 4.19, 5.64], [4.19, 5.83, 4.4], [2.96, 7.75, 5.7], [11.02, 9.24, 2.58], [4.16, 8.68, 0.34], [9.09, 6.44, 5.6], [4.75, 10.6, 2.44], [3.57, 0.53, 4.53], [5.06, 1.12, 8.75], [1.62, 8.36, 7.82], [9.45, 0.5, 9.96], [2.17, 3.9, 0.0], [0.4, 1.87, 8.99], [1.41, 0.52, 6.3], [5.47, 4.07, 2.96], [2.19, 8.46, 1.98], [8.77, 10.62, 3.16], [7.8, 8.83, 5.84], [1.88, 4.71, 2.4], [6.76, 6.05, 3.81], [6.56, 6.69, 6.57], [7.4, 4.95, 8.1], [0.81, 2.26, 2.38], [8.03, 0.27, 5.49], [0.35, 7.24, 5.42], [5.84, 10.34, 4.8], [1.76, 9.51, 4.38], [11.1, 4.82, 4.84], [8.48, 7.42, 10.54], [1.71, 10.99, 2.07], [10.88, 3.23, 10.99], [10.87, 7.75, 9.44], [11.18, 9.62, 6.27], [10.24, 0.49, 7.39], [8.76, 7.44, 7.94], [0.41, 10.4, 9.21], [3.59, 2.27, 6.86], [6.64, 9.28, 10.8], [6.45, 10.5, 7.38], [2.09, 3.17, 4.43], [1.06, 4.14, 9.12], [8.69, 2.01, 3.45], [4.7, 9.8, 9.31], [5.22, 7.08, 9.82], [10.51, 0.28, 1.42], [7.02, 7.52, 1.44], [2.94, 2.37, 9.49], [2.72, 6.42, 0.51], [2.15, 5.19, 6.05], [7.72, 3.42, 10.18], [0.19, 5.69, 0.48], [3.81, 10.7, 7.08], [4.97, 3.88, 8.4], [10.52, 0.54, 4.76], [5.69, 2.36, 0.97], [8.99, 4.66, 1.05], [9.55, 5.33, 9.71]], "Si": [[5.13, 2.58, 2.44], [2.67, 8.06, 0.5], [11.14, 11.23, 6.15], [7.78, 8.42, 0.38], [8.01, 7.34, 6.49], [0.76, 0.94, 1.43], [7.07, 10.29, 5.9], [3.39, 6.21, 5.76], [5.65, 5.04, 4.27], [10.65, 0.5, 8.97], [9.82, 10.15, 2.03], [9.44, 7.04, 9.33], [5.25, 8.59, 10.29], [4.97, 0.12, 3.81], [4.12, 2.48, 8.39], [10.21, 4.66, 0.04], [2.09, 3.14, 2.82], [0.81, 8.86, 9.14], [8.98, 0.66, 4.22], [8.42, 4.08, 8.96], [1.36, 9.57, 2.85], [1.69, 5.16, 0.86], [1.31, 2.78, 10.2], [10.66, 6.05, 5.9], [5.04, 10.84, 8.11], [1.2, 4.04, 5.43]]}}, "density": {"method": "The volume that VASP's r²SCAN+rVV10 gave after the learned potential's quench.", "known_error": "It was 4% from the measured density (root mean square) in 45 oxide glasses and dense films.", "g_per_cm3": 3.4}, "thermal_conductivity": {"method": "Calculated by the harmonic theory of Allen and Feldman, in r²SCAN+rVV10 without spin, by our plane-wave PAW DFT code. That relaxed the cell's atoms again at its volume, to 0.003 eV/Å, and found its force constants by perturbation theory, at 500 eV and Γ. They were interpolated to 4×4×4 wavevectors, with the long-ranged forces of the Born charges. A mode's diffusivity sums its couplings to the others by the heat flux, and we gave that sum's delta function a Gaussian's standard deviation of 1.3 meV, which is four spacings of the lower half of the modes. The modes have Bose–Einstein statistics, and the structure is frozen at every temperature. Anharmonicity, the long free paths of sound waves, any electrons' heat and a film's interfaces are left out.", "known_error": "It usually reads low, and it failed its check on films. For about 55 bulk oxide glasses at room temperature, it gave a median 0.8 of the measured value, and 0.65 to 1.1 for eight in ten. About a quarter of those were measured as diffusivities, which we multiplied by our own heat capacities. For 19 oxide and nitride films the median was 0.8 too, but that range was 0.5 to 1.6, and it predicted the changes between one laboratory's films no better than assuming none. In–Zn and In–Ga–Zn oxides read 0.45 to 0.75, and no oxide of Hf or Zr could be checked. Other temperatures are nearly unchecked, and the cold values can be much lower still, as Si₃N₄'s was at 100 K.", "cautions": ["Some of these results are doubtful; see the notes after them."], "at_300_k_w_per_m_k": 0.741, "along_x_y_and_z_at_300_k_w_per_m_k": [0.778, 0.744, 0.702], "by_temperature_w_per_m_k": {"100 K": 0.386, "150 K": 0.525, "200 K": 0.621, "250 K": 0.689, "300 K": 0.741, "400 K": 0.813, "500 K": 0.859, "600 K": 0.89}, "notes_on_the_results": {"cautions": ["In this cell, some interpolated modes away from Γ are imaginary, and are left out."]}}, "dielectric_response": {"method": "Perturbation theory in r²SCAN+rVV10 by our DFT code, on a shifted 2×2×2 mesh, with the ions' part from the harmonic modes at Γ. One soft mode can dominate that part in a cell.", "known_error": "These weren't themselves checked against measurements. In 356 oxide cells both constants were a median 2% above those of a method in VASP, whose static constant erred by about 25% against measured oxides. That one was 1.6 to 1.8 times too high for five of nine films with much La or Zr, and only 0.4 to 0.6 of the four highest measured constants, those of Nb₂O₅, SrTa₂O₆, LaLuO₃ and a bismuth borate.", "electronic_dielectric_constant": 2.6, "static_dielectric_constant": 7.54, "mean_born_charges_e": {"Ba": 2.64, "Ge": 3.55, "O": -1.74, "Si": 3.27}}, "run_times": ["r²SCAN+rVV10 relaxation, perturbation theory with a field and Allen–Feldman sums in our DFT code (102 atoms): 527 s on 16 vCPUs (AMD EPYC)."]}